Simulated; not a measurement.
{"material": "amorphous Al₀.₆Er₀.₄O₁.₅ on Si", "family": "amorphous insulators on silicon, germanium and other cubic channels", "design": {"channel": "Si", "host": "Al", "guest": "Er", "share": 0.4, "nitrogen": 0}, "what": "one periodic stack of amorphous Al₀.₆Er₀.₄O₁.₅ and Si(001), with two interfaces", "formula": "Al30Er20O91Si88", "method": "A stack is periodic, with two abrupt interfaces on Si(001), and has no native oxide, interlayer, hydrogen or fixed charge. The insulator has just enough extra anions to take the electrons of the faces' cut bonds. The insulator was melted and quenched between the faces by the learned potential PET-MAD, with every mass set to 25 u, under restraints that keep the channel whole, its back bonds free of anions, the anions apart and the film unpolarised. Then r²SCAN relaxed it for up to about eight steps at one k-point, with the channel's inner planes held, and lined up the two sides by the potentials at their atoms. The insulator's edges are medians over 6 cells of the glass alone, which PET-MAD quenched and r²SCAN relaxed. They are from PBE0 with 1/ε∞ of exact exchange, in one snapshot of PET-MAD's zero-point and 300 K vibrations. The channel's edges are HSE06's at r²SCAN's lattice, with the valence edge raised as spin–orbit coupling raises r²SCAN's. The code is our DFT code, but for the channel's lattice and spin–orbit shift and the glass's ε∞, which are VASP's.", "check_against_measurements": {"summary": "This method failed its check, against internal photoemission from one group on 12 channels and photoemission from seven groups on silicon. Between channels, a change in the insulator's conduction edge over the channel's valence edge was 0.68 eV off (root mean square), where 0.5 was allowed and predicting no change gives 0.70. A change of insulator was 0.69 eV off for electrons, against 0.64, and 0.87 for holes, against 0.92. Without silica, both were about twice as far off as predicting no change. Against internal photoemission, the conduction edges of insulators other than silica lay 0.5 eV too low on silicon, on average, and 0.5 eV too high on germanium. Barriers for holes were 0.7 eV too high on average, and Al₂O₃'s and HfO₂'s on silicon 0.9 to 2.3 eV too high. Nine of the alloy channels weren't compared, SiGe among them. The channel's gap, which the barrier for electrons subtracts, is unchecked, as are the density, the permittivity and the bonds.", "properties": {}}, "known_limit": "Where our DFT code holds a lanthanide's 4f shell in the core, it uses pslibrary's PAW files with an added f projector. That projector was set by agreement with VASP, so a repeat in VASP isn't wholly independent.", "caveats": ["The potential feels no long-range field, and it sets where the ions near the interface end up, and so the interface's dipole. Melting eight pairs again in r²SCAN moved their mean barriers by up to 0.7 eV, and the standard errors leave that out.", "A stack has a gap if r²SCAN gives it over 0.3 eV at its one k-point. The others are averaged in, and the mean is unsound if they are the majority.", "The learned potential treated Er as Y. DFT has Er with its 4f shell in the core, so the edges leave out any 4f levels.", "By our own rule, a cell is partly crystallised if its cations' strongest Bragg peak is over half a perfect crystal's. Glassy ones have 0.15 to 0.4 of it, and some lie between.", "The hybrid's gaps of these glasses can miss those of real films by about 2 eV either way. Silica's is 9.9 eV against a measured 8.9 (Afanas'ev and Stesmans, 2000)."], "why_null": "On silicon, melts by this potential put the conduction edges of Al₂O₃, AlN and ZrO₂ 0.9 to 1.7 eV below those from internal photoemission, so such melts' barriers are left null where the cations are mostly Al or mostly Zr.", "against_photoemission": "This very pair wasn't compared. In the check's Al₂O₃ on Si, the insulator's conduction edge over the channel's valence edge is 1.37 eV below the median of 4 series of measurements (whose values span 0.6 eV), and the barrier for holes is 1.87 eV above the median of 6 series of measurements (whose values span 1.0 eV). This design may miss by another amount.", "this_stack": {"electron_barrier_ev": null, "hole_barrier_ev": null, "r2scan_gap_at_one_k_point_ev": 1.24}, "mean_of_all_stacks": {"electron_barrier_ev": null, "hole_barrier_ev": null, "percent_with_a_gap": 90.0}, "partly_crystallised": false, "strongest_bragg_peak_of_the_cations": 0.208, "mean_atom_of_the_channel_faces": {"bonds_to_insulator_anions": 2.0, "bonds_to_insulator_cations": 0.0, "bonds_along_the_face": 0.0, "share_with_under_four_bonds": 0.0}, "largest_force_left_ev_angstrom": 0.22, "quench_ps": 14.1, "structure_from_learned_potential": {"lattice_angstrom": [[10.88, 0.0, 0.0], [0.0, 10.88, 0.0], [0.0, 0.0, 31.338]], "sites_fractional": [["Si", 0.9644, 0.9833, 0.4374], ["Si", 0.2579, 0.2679, 0.43], ["Si", 0.0213, 0.5199, 0.4337], ["Si", 0.2336, 0.7338, 0.4392], ["Si", 0.5203, 0.0275, 0.4363], ["Si", 0.7267, 0.2358, 0.4274], ["Si", 0.4785, 0.4632, 0.438], ["Si", 0.761, 0.7665, 0.4317], ["Si", 0.1224, 0.3796, 0.3882], ["Si", 0.3731, 0.124, 0.3913], ["Si", 0.1234, 0.8798, 0.3965], ["Si", 0.3793, 0.624, 0.3966], ["Si", 0.6157, 0.3757, 0.3876], ["Si", 0.8743, 0.1248, 0.3895], ["Si", 0.6187, 0.8777, 0.3917], ["Si", 0.8735, 0.6241, 0.3914], ["Si", 0.9993, 0.2502, 0.3468], ["Si", 0.2472, 0.998, 0.3493], ["Si", 0.0023, 0.7519, 0.349], ["Si", 0.2542, 0.5056, 0.348], ["Si", 0.4957, 0.2464, 0.3458], ["Si", 0.7473, 0.9984, 0.347], ["Si", 0.4971, 0.7485, 0.3493], ["Si", 0.7491, 0.5, 0.3475], ["Si", 0.125, 0.125, 0.3038], ["Si", 0.375, 0.375, 0.3038], ["Si", 0.125, 0.625, 0.3038], ["Si", 0.375, 0.875, 0.3038], ["Si", 0.625, 0.125, 0.3038], ["Si", 0.875, 0.375, 0.3038], ["Si", 0.625, 0.625, 0.3038], ["Si", 0.875, 0.875, 0.3038], ["Si", 0.0, 0.0, 0.2604], ["Si", 0.25, 0.25, 0.2604], ["Si", 0.0, 0.5, 0.2604], ["Si", 0.25, 0.75, 0.2604], ["Si", 0.5, 0.0, 0.2604], ["Si", 0.75, 0.25, 0.2604], ["Si", 0.5, 0.5, 0.2604], ["Si", 0.75, 0.75, 0.2604], ["Si", 0.125, 0.375, 0.217], ["Si", 0.375, 0.125, 0.217], ["Si", 0.125, 0.875, 0.217], ["Si", 0.375, 0.625, 0.217], ["Si", 0.625, 0.375, 0.217], ["Si", 0.875, 0.125, 0.217], ["Si", 0.625, 0.875, 0.217], ["Si", 0.875, 0.625, 0.217], ["Si", 0.0, 0.25, 0.1736], ["Si", 0.25, 0.0, 0.1736], ["Si", 0.0, 0.75, 0.1736], ["Si", 0.25, 0.5, 0.1736], ["Si", 0.5, 0.25, 0.1736], ["Si", 0.75, 0.0, 0.1736], ["Si", 0.5, 0.75, 0.1736], ["Si", 0.75, 0.5, 0.1736], ["Si", 0.125, 0.125, 0.1302], ["Si", 0.375, 0.375, 0.1302], ["Si", 0.125, 0.625, 0.1302], ["Si", 0.375, 0.875, 0.1302], ["Si", 0.625, 0.125, 0.1302], ["Si", 0.875, 0.375, 0.1302], ["Si", 0.625, 0.625, 0.1302], ["Si", 0.875, 0.875, 0.1302], ["Si", 0.0045, 0.9993, 0.0852], ["Si", 0.2499, 0.2497, 0.0865], ["Si", 0.9985, 0.5021, 0.0863], ["Si", 0.2486, 0.7552, 0.0862], ["Si", 0.5024, 0.9974, 0.0845], ["Si", 0.7545, 0.2456, 0.0859], ["Si", 0.5066, 0.4959, 0.0886], ["Si", 0.752, 0.7507, 0.0852], ["Si", 0.1246, 0.3793, 0.0436], ["Si", 0.3773, 0.126, 0.0421], ["Si", 0.1321, 0.879, 0.0385], ["Si", 0.3871, 0.6326, 0.0491], ["Si", 0.6359, 0.3761, 0.0438], ["Si", 0.8815, 0.1257, 0.0409], ["Si", 0.6307, 0.8767, 0.0392], ["Si", 0.882, 0.6284, 0.0409], ["Si", 0.0217, 0.2416, 0.9976], ["Si", 0.238, 0.0285, 0.9945], ["Si", 0.9884, 0.7713, 0.9955], ["Si", 0.2746, 0.4972, 0.0091], ["Si", 0.4852, 0.2763, 0.0034], ["Si", 0.779, 0.9816, 0.9962], ["Si", 0.5281, 0.7198, 0.0003], ["Si", 0.7422, 0.5154, 0.9984], ["Al", 0.3592, 0.392, 0.5639], ["O", 0.179, 0.2098, 0.4702], ["O", 0.6075, 0.9243, 0.7269], ["O", 0.769, 0.934, 0.5369], ["O", 0.4098, 0.7585, 0.735], ["O", 0.5099, 0.2501, 0.9531], ["O", 0.7189, 0.3736, 0.8546], ["O", 0.4703, 0.7451, 0.9534], ["Al", 0.6949, 0.539, 0.7683], ["O", 0.2882, 0.8685, 0.8014], ["Er", 0.8819, 0.3989, 0.897], ["Er", 0.0396, 0.2035, 0.6974], ["O", 0.9947, 0.9863, 0.5776], ["Er", 0.2308, 0.6945, 0.9096], ["O", 0.489, 0.8386, 0.6543], ["Er", 0.9161, 0.7745, 0.8921], ["O", 0.2715, 0.3391, 0.6099], ["O", 0.6968, 0.415, 0.7275], ["O", 0.01, 0.4184, 0.6165], ["O", 0.8785, 0.9012, 0.7338], ["O", 0.1047, 0.775, 0.862], ["O", 0.6622, 0.6788, 0.7487], ["Er", 0.1404, 0.8628, 0.6191], ["Er", 0.5076, 0.3499, 0.7448], ["O", 0.1222, 0.1273, 0.9872], ["Al", 0.7186, 0.2035, 0.6486], ["O", 0.0729, 0.969, 0.7916], ["Er", 0.0998, 0.6351, 0.5233], ["O", 0.924, 0.5826, 0.8701], ["O", 0.2592, 0.5204, 0.5537], ["Al", 0.1348, 0.8309, 0.8108], ["O", 0.2978, 0.034, 0.5384], ["Al", 0.2298, 0.1719, 0.5224], ["O", 0.6809, 0.7804, 0.8877], ["O", 0.6086, 0.6079, 0.6417], ["O", 0.6271, 0.1316, 0.442], ["O", 0.3974, 0.5604, 0.6253], ["O", 0.7029, 0.7059, 0.4738], ["O", 0.1922, 0.4948, 0.7668], ["O", 0.3597, 0.3701, 0.4456], ["Al", 0.1148, 0.2965, 0.6017], ["O", 0.8785, 0.1939, 0.877], ["O", 0.1465, 0.1523, 0.8435], ["O", 0.7948, 0.4615, 0.955], ["O", 0.2298, 0.3104, 0.6961], ["O", 0.0443, 0.7298, 0.9493], ["O", 0.1108, 0.2502, 0.5485], ["O", 0.8659, 0.1738, 0.6673], ["Al", 0.4132, 0.8808, 0.8352], ["O", 0.4754, 0.9991, 0.4851], ["Al", 0.6883, 0.8825, 0.8444], ["Al", 0.5449, 0.0722, 0.7289], ["O", 0.6313, 0.6146, 0.9886], ["O", 0.5478, 0.4746, 0.4828], ["O", 0.3339, 0.2859, 0.7796], ["Al", 0.0168, 0.2065, 0.8137], ["O", 0.8017, 0.5789, 0.5864], ["O", 0.261, 0.521, 0.8769], ["Al", 0.5495, 0.456, 0.6318], ["O", 0.7374, 0.0495, 0.9526], ["Er", 0.4204, 0.1317, 0.9047], ["Al", 0.9309, 0.8219, 0.6902], ["Er", 0.2493, 0.3477, 0.8443], ["O", 0.1971, 0.5387, 0.6606], ["O", 0.9495, 0.9772, 0.9062], ["Er", 0.2634, 0.0717, 0.7882], ["Al", 0.9121, 0.9597, 0.7834], ["Al", 0.9325, 0.9324, 0.5299], ["O", 0.5214, 0.9933, 0.5704], ["O", 0.839, 0.8731, 0.825], ["O", 0.5153, 0.4086, 0.578], ["O", 0.9993, 0.4017, 0.7054], ["O", 0.8634, 0.8734, 0.4439], ["Al", 0.3068, 0.4096, 0.6599], ["Al", 0.2074, 0.3451, 0.7497], ["Er", 0.6621, 0.9281, 0.6602], ["Al", 0.764, 0.6367, 0.6388], ["O", 0.6853, 0.0363, 0.866], ["O", 0.1222, 0.6291, 0.4469], ["Al", 0.6738, 0.0422, 0.5609], ["O", 0.5365, 0.5516, 0.8924], ["O", 0.7536, 0.0747, 0.6099], ["Er", 0.3912, 0.4284, 0.9249], ["Al", 0.3841, 0.8788, 0.6975], ["O", 0.992, 0.9462, 0.6593], ["Al", 0.8135, 0.0635, 0.9032], ["O", 0.2774, 0.0119, 0.9441], ["O", 0.268, 0.2591, 0.9086], ["O", 0.3252, 0.763, 0.5941], ["O", 0.5691, 0.4786, 0.7975], ["O", 0.089, 0.7185, 0.7753], ["Er", 0.963, 0.2767, 0.5012], ["Al", 0.5732, 0.4412, 0.8529], ["Er", 0.7449, 0.7281, 0.5384], ["O", 0.8019, 0.7851, 0.6542], ["Er", 0.0179, 0.5561, 0.8095], ["O", 0.5849, 0.178, 0.7681], ["O", 0.2618, 0.7603, 0.49], ["O", 0.3792, 0.3881, 0.9969], ["O", 0.5609, 0.741, 0.5682], ["Al", 0.0289, 0.5274, 0.6635], ["O", 0.8852, 0.1274, 0.7914], ["O", 0.8541, 0.5282, 0.6654], ["O", 0.3711, 0.2543, 0.5316], ["O", 0.4627, 0.3251, 0.8648], ["O", 0.7818, 0.2972, 0.4706], ["O", 0.9944, 0.2793, 0.9483], ["Er", 0.2106, 0.6747, 0.7245], ["Al", 0.4823, 0.7073, 0.6179], ["Er", 0.6531, 0.3611, 0.5269], ["O", 0.0744, 0.165, 0.6298], ["O", 0.8723, 0.8653, 0.9836], ["O", 0.0298, 0.3613, 0.8331], ["O", 0.1054, 0.6793, 0.5933], ["O", 0.953, 0.7725, 0.5243], ["O", 0.9996, 0.4721, 0.4833], ["O", 0.0263, 0.6876, 0.6855], ["Al", 0.4581, 0.1065, 0.5332], ["O", 0.4064, 0.7777, 0.8772], ["Al", 0.5588, 0.7917, 0.7559], ["O", 0.5593, 0.8531, 0.81], ["Er", 0.0923, 0.1252, 0.9111], ["Er", 0.7181, 0.195, 0.8238], ["Al", 0.8506, 0.4546, 0.717], ["Er", 0.4061, 0.8474, 0.5361], ["Al", 0.9382, 0.0655, 0.6242], ["O", 0.4642, 0.3892, 0.6757], ["O", 0.614, 0.1712, 0.5339], ["O", 0.2556, 0.5539, 0.9618], ["Al", 0.8473, 0.4249, 0.6022], ["O", 0.4007, 0.0408, 0.8436], ["O", 0.237, 0.8422, 0.6799], ["O", 0.1067, 0.2191, 0.7638], ["O", 0.3874, 0.0274, 0.7251], ["Al", 0.5393, 0.712, 0.9027], ["O", 0.8456, 0.3413, 0.5537], ["O", 0.8586, 0.5263, 0.7683], ["O", 0.7046, 0.3554, 0.6282], ["O", 0.9771, 0.0375, 0.4872], ["Al", 0.2527, 0.61, 0.6036], ["O", 0.6071, 0.1276, 0.6793]]}, "structure_after_r2scan": {"lattice_angstrom": [[10.88, 0.0, 0.0], [0.0, 10.88, 0.0], [0.0, 0.0, 31.338]], "sites_fractional": [["Si", 0.9628, 0.9814, 0.4372], ["Si", 0.2561, 0.2675, 0.4311], ["Si", 0.0195, 0.518, 0.4329], ["Si", 0.2321, 0.7317, 0.4385], ["Si", 0.5168, 0.0286, 0.4352], ["Si", 0.7243, 0.2344, 0.4291], ["Si", 0.4789, 0.458, 0.4407], ["Si", 0.7577, 0.7663, 0.4331], ["Si", 0.1222, 0.378, 0.3883], ["Si", 0.3706, 0.1253, 0.3912], ["Si", 0.1226, 0.8791, 0.3967], ["Si", 0.381, 0.6213, 0.3983], ["Si", 0.6153, 0.3751, 0.3891], ["Si", 0.8733, 0.1258, 0.3905], ["Si", 0.6172, 0.8771, 0.3921], ["Si", 0.8698, 0.6235, 0.3923], ["Si", 0.9985, 0.249, 0.3468], ["Si", 0.2465, 0.9977, 0.3489], ["Si", 0.0007, 0.7502, 0.3493], ["Si", 0.2549, 0.5052, 0.3484], ["Si", 0.4959, 0.247, 0.3461], ["Si", 0.7468, 0.9983, 0.3474], ["Si", 0.4965, 0.7471, 0.3493], ["Si", 0.7475, 0.4989, 0.3477], ["Si", 0.125, 0.125, 0.3038], ["Si", 0.375, 0.375, 0.3038], ["Si", 0.125, 0.625, 0.3038], ["Si", 0.375, 0.875, 0.3038], ["Si", 0.625, 0.125, 0.3038], ["Si", 0.875, 0.375, 0.3038], ["Si", 0.625, 0.625, 0.3038], ["Si", 0.875, 0.875, 0.3038], ["Si", 0.0, 0.0, 0.2604], ["Si", 0.25, 0.25, 0.2604], ["Si", 0.0, 0.5, 0.2604], ["Si", 0.25, 0.75, 0.2604], ["Si", 0.5, 0.0, 0.2604], ["Si", 0.75, 0.25, 0.2604], ["Si", 0.5, 0.5, 0.2604], ["Si", 0.75, 0.75, 0.2604], ["Si", 0.125, 0.375, 0.217], ["Si", 0.375, 0.125, 0.217], ["Si", 0.125, 0.875, 0.217], ["Si", 0.375, 0.625, 0.217], ["Si", 0.625, 0.375, 0.217], ["Si", 0.875, 0.125, 0.217], ["Si", 0.625, 0.875, 0.217], ["Si", 0.875, 0.625, 0.217], ["Si", 0.0, 0.25, 0.1736], ["Si", 0.25, 0.0, 0.1736], ["Si", 0.0, 0.75, 0.1736], ["Si", 0.25, 0.5, 0.1736], ["Si", 0.5, 0.25, 0.1736], ["Si", 0.75, 0.0, 0.1736], ["Si", 0.5, 0.75, 0.1736], ["Si", 0.75, 0.5, 0.1736], ["Si", 0.125, 0.125, 0.1302], ["Si", 0.375, 0.375, 0.1302], ["Si", 0.125, 0.625, 0.1302], ["Si", 0.375, 0.875, 0.1302], ["Si", 0.625, 0.125, 0.1302], ["Si", 0.875, 0.375, 0.1302], ["Si", 0.625, 0.625, 0.1302], ["Si", 0.875, 0.875, 0.1302], ["Si", 0.0043, 0.9982, 0.0848], ["Si", 0.2478, 0.2504, 0.086], ["Si", 0.9988, 0.501, 0.0861], ["Si", 0.2498, 0.7537, 0.0862], ["Si", 0.5017, 0.9976, 0.0846], ["Si", 0.7521, 0.2463, 0.086], ["Si", 0.5064, 0.4949, 0.0881], ["Si", 0.7528, 0.7501, 0.0851], ["Si", 0.1216, 0.3785, 0.0418], ["Si", 0.3743, 0.1245, 0.0419], ["Si", 0.1302, 0.8732, 0.0377], ["Si", 0.3881, 0.6324, 0.0484], ["Si", 0.6321, 0.3729, 0.0423], ["Si", 0.8776, 0.1247, 0.0413], ["Si", 0.6309, 0.8776, 0.0393], ["Si", 0.8806, 0.6247, 0.0406], ["Si", 0.015, 0.2359, 0.9969], ["Si", 0.233, 0.0254, 0.9954], ["Si", 0.9842, 0.7658, 0.9942], ["Si", 0.2734, 0.4986, 0.0087], ["Si", 0.4784, 0.2745, 0.0021], ["Si", 0.7793, 0.9812, 0.9956], ["Si", 0.5332, 0.7188, 0.0007], ["Si", 0.7426, 0.5103, 0.9979], ["Al", 0.349, 0.3792, 0.5671], ["O", 0.1762, 0.2095, 0.4712], ["O", 0.6008, 0.9245, 0.739], ["O", 0.768, 0.9247, 0.5371], ["O", 0.4009, 0.7498, 0.7344], ["O", 0.4947, 0.2433, 0.9515], ["O", 0.6993, 0.3415, 0.8598], ["O", 0.477, 0.7503, 0.9545], ["Al", 0.6819, 0.5293, 0.7716], ["O", 0.2716, 0.8537, 0.8047], ["Er", 0.8699, 0.3804, 0.8961], ["Er", 0.0099, 0.1729, 0.7022], ["O", 0.9974, 0.9749, 0.5766], ["Er", 0.2077, 0.6733, 0.9061], ["O", 0.5083, 0.847, 0.6588], ["Er", 0.9024, 0.7522, 0.8893], ["O", 0.2534, 0.3282, 0.6124], ["O", 0.671, 0.4114, 0.7292], ["O", 0.0043, 0.4183, 0.6177], ["O", 0.8641, 0.8798, 0.7277], ["O", 0.0808, 0.74, 0.8564], ["O", 0.65, 0.6731, 0.7556], ["Er", 0.156, 0.8723, 0.6119], ["Er", 0.4885, 0.3449, 0.7501], ["O", 0.1155, 0.1216, 0.9876], ["Al", 0.7166, 0.1773, 0.6504], ["O", 0.0553, 0.9408, 0.7876], ["Er", 0.0989, 0.6333, 0.5202], ["O", 0.9059, 0.5607, 0.8692], ["O", 0.2662, 0.5156, 0.5526], ["Al", 0.1203, 0.804, 0.8068], ["O", 0.2904, 0.0245, 0.5395], ["Al", 0.22, 0.1619, 0.5234], ["O", 0.6706, 0.7593, 0.8871], ["O", 0.5998, 0.6063, 0.6444], ["O", 0.6249, 0.1297, 0.4433], ["O", 0.3825, 0.5932, 0.6304], ["O", 0.6984, 0.709, 0.4759], ["O", 0.1761, 0.4539, 0.7751], ["O", 0.3576, 0.368, 0.4481], ["Al", 0.0949, 0.2871, 0.6028], ["O", 0.8806, 0.1719, 0.8708], ["O", 0.1316, 0.1301, 0.845], ["O", 0.7956, 0.4551, 0.9545], ["O", 0.2037, 0.2599, 0.6988], ["O", 0.0302, 0.7203, 0.9467], ["O", 0.0998, 0.2401, 0.5496], ["O", 0.8399, 0.101, 0.6776], ["Al", 0.3935, 0.8652, 0.8397], ["O", 0.4674, 0.9997, 0.4836], ["Al", 0.6758, 0.8615, 0.8438], ["Al", 0.5264, 0.0666, 0.7305], ["O", 0.636, 0.6143, 0.9881], ["O", 0.5469, 0.4626, 0.4864], ["O", 0.3185, 0.255, 0.7803], ["Al", 0.9906, 0.1831, 0.8201], ["O", 0.7919, 0.5652, 0.5879], ["O", 0.2358, 0.5008, 0.8765], ["Al", 0.5012, 0.4795, 0.6376], ["O", 0.7438, 0.0458, 0.9505], ["Er", 0.4006, 0.1272, 0.905], ["Al", 0.9391, 0.8009, 0.6854], ["Er", 0.2272, 0.3308, 0.8426], ["O", 0.1816, 0.4973, 0.6771], ["O", 0.9458, 0.9553, 0.9025], ["Er", 0.2434, 0.0523, 0.7908], ["Al", 0.8942, 0.9364, 0.7801], ["Al", 0.9306, 0.9251, 0.5288], ["O", 0.516, 0.9815, 0.5673], ["O", 0.8232, 0.8473, 0.8214], ["O", 0.4997, 0.4047, 0.5867], ["O", 0.9675, 0.3655, 0.7063], ["O", 0.861, 0.8726, 0.4449], ["Al", 0.2751, 0.3695, 0.6668], ["Al", 0.187, 0.3107, 0.7519], ["Er", 0.6999, 0.9246, 0.6809], ["Al", 0.7566, 0.625, 0.6398], ["O", 0.6823, 0.0169, 0.864], ["O", 0.119, 0.6287, 0.4463], ["Al", 0.6691, 0.0302, 0.5618], ["O", 0.5183, 0.5334, 0.8952], ["O", 0.7555, 0.0601, 0.6092], ["Er", 0.3652, 0.4143, 0.9235], ["Al", 0.382, 0.87, 0.6958], ["O", 0.0049, 0.9252, 0.6566], ["Al", 0.8126, 0.0443, 0.8997], ["O", 0.2684, 0.0091, 0.9443], ["O", 0.2465, 0.2486, 0.9086], ["O", 0.3388, 0.7811, 0.5889], ["O", 0.5592, 0.4639, 0.8017], ["O", 0.0898, 0.6888, 0.7708], ["Er", 0.959, 0.278, 0.5002], ["Al", 0.5584, 0.4204, 0.8566], ["Er", 0.7483, 0.7203, 0.5398], ["O", 0.8038, 0.774, 0.6517], ["Er", 0.0082, 0.5359, 0.8098], ["O", 0.5693, 0.176, 0.769], ["O", 0.2607, 0.7538, 0.49], ["O", 0.3754, 0.3887, 0.9953], ["O", 0.5667, 0.7363, 0.5678], ["Al", 0.0172, 0.5036, 0.6689], ["O", 0.8646, 0.1022, 0.7898], ["O", 0.8442, 0.5238, 0.6704], ["O", 0.3619, 0.245, 0.5348], ["O", 0.4382, 0.3123, 0.8648], ["O", 0.7747, 0.293, 0.4737], ["O", 0.9811, 0.2609, 0.9466], ["Er", 0.2102, 0.6597, 0.7185], ["Al", 0.49, 0.7287, 0.6191], ["Er", 0.6492, 0.3534, 0.5314], ["O", 0.0335, 0.1663, 0.6322], ["O", 0.872, 0.8647, 0.9844], ["O", 0.0128, 0.3437, 0.8357], ["O", 0.1218, 0.6899, 0.5883], ["O", 0.9525, 0.7639, 0.5234], ["O", 0.9999, 0.4699, 0.483], ["O", 0.0276, 0.6668, 0.6847], ["Al", 0.451, 0.0997, 0.5341], ["O", 0.385, 0.755, 0.88], ["Al", 0.5417, 0.7833, 0.7603], ["O", 0.5376, 0.8346, 0.8149], ["Er", 0.0855, 0.1085, 0.9125], ["Er", 0.7021, 0.1737, 0.8224], ["Al", 0.8271, 0.4376, 0.7181], ["Er", 0.4196, 0.8408, 0.5305], ["Al", 0.9279, 0.0399, 0.6238], ["O", 0.4317, 0.3932, 0.6807], ["O", 0.6074, 0.1666, 0.5374], ["O", 0.2508, 0.553, 0.9607], ["Al", 0.8447, 0.412, 0.602], ["O", 0.382, 0.0254, 0.8467], ["O", 0.2411, 0.8242, 0.6739], ["O", 0.0827, 0.1927, 0.7679], ["O", 0.3736, 0.0128, 0.7266], ["Al", 0.5263, 0.6959, 0.9042], ["O", 0.8458, 0.3401, 0.5516], ["O", 0.8449, 0.5055, 0.7703], ["O", 0.7358, 0.3233, 0.6308], ["O", 0.9778, 0.0331, 0.4874], ["Al", 0.2704, 0.6296, 0.593], ["O", 0.5968, 0.1131, 0.6815]]}, "definitions": "The barrier for holes is the channel's valence edge less the insulator's, and that for electrons is the insulator's conduction edge less the channel's. By our own rule, the glass's valence edge passes over one filled level for every 20 anions, which in oxides usually puts it 0.2 to 0.7 eV under the highest, and with nitrogen can put it further. Its conduction edge passes over up to as many empty levels that are spread over fewer than ten atoms.", "run_times": ["r²SCAN and HSE06 on the channel's crystal in our DFT code (8 atoms): 26 s on 16 vCPUs (Intel Xeon).", "melt, quench and vibrations of the glass with PET-MAD, 6 runs (110 atoms): 2,093 to 2,158 s each on 4 vCPUs (AMD EPYC).", "r²SCAN relaxation of the glass in our DFT code, 6 runs (110 atoms): 193 to 524 s each on 16 vCPUs (AMD EPYC, Intel Xeon).", "levels of the glass in our DFT code, once with HSE06 and twice with dielectric-dependent PBE0, 6 runs (110 atoms): 209 to 415 s each on 16 vCPUs (AMD EPYC, Intel Xeon).", "melt and quench of the insulator on the channel with PET-MAD, 10 runs (229 atoms): 560 to 1,399 s each on 16 vCPUs (AMD EPYC, Intel Xeon).", "r²SCAN relaxation of the stack in our DFT code, 10 runs (229 atoms): 101 to 388 s each on 16 vCPUs (AMD EPYC, Intel Xeon)."]}